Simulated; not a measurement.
{"formula": "In3AlSb4", "space_group": "P-43m", "property": "a calculation that gave no result", "of": {"calculation": "a search for hops in a learned potential", "settings": {"ion": "Sb", "by": "interstitial"}}, "method": {"name": "a search for hops in a learned potential, for the crystal as relaxed in r²SCAN+rVV10", "program": "UPET 0.3.1, and the DFT code"}, "notes": ["The remaining notes are on the crystal's structure and ground state.", "Without spin–orbit coupling, a narrow gap in r²SCAN+rVV10 of a compound of Sb, Te, Hg or Tl can be too wide as well as too narrow.", "With spin–orbit coupling a gap in r²SCAN+rVV10 is usually too narrow, so it needn't be nearer the real one than the gap without."], "caution": "Some of these results are doubtful; see the notes after them.", "structure": {"cell": {"a": 6.427}, "sites": [["In", "3c", 0, 0.5, 0.5], ["Al", "1a", 0, 0, 0], ["Sb", "4e", 0.2415, 0.2415, 0.2415]], "relaxed_in": "r²SCAN+rVV10", "starting_structure": "an ordered model of a disordered alloy, made by putting other elements into a structure from the Materials Project or the Crystallography Open Database and relaxing it with the learned potential PET-OMat"}, "ground_state": {"method": "r²SCAN+rVV10", "program": "dft", "energy_above_hull_meV_per_atom": 6, "magnetic_order": "none"}, "notes_on_the_results": {"notes": ["No barrier is given for interstitial Sb, since the learned potential PET-MAD lets the extra Sb bond to another, as a neutral atom would and an ion wouldn't, so it may have missed the ion's own hops. So DFT had no sound path to calculate. The search ran in the learned potential PET-MAD, in a supercell of 64 atoms that repeats every 12.9 Å, with the crystal's lattice held. The interstitial and its saddles were then relaxed again in a cell of 256 atoms (22.3 Å), whose energies are given. The potential has no notion of charge. The interstitial can rest in several forms. Form A is a pair of Sb atoms 2.77 Å apart that share one Sb site. Form B, which is 0.07 eV higher, is at (0.15, 0.30, 0.62), with 1 In at 2.70 Å and 2 Sb at 2.79 to 2.83 Å (1 atom of In has moved 1.2 Å). Form C, which is 0.24 eV higher, is at (0.50, 0.50, 0.50), with 4 Sb at 3.01 to 3.06 Å and 6 In at 3.27 to 3.31 Å. Form D, which is 0.29 eV higher, is at (0.25, 0.25, 0.75), with 1 Al at 2.88 Å, 3 In at 3.04 to 3.09 Å and 6 Sb at 3.16 to 3.33 Å. Energies are counted from the interstitial's lowest form. The interstitial's lowest hops are one from form A to form B, in which 2 atoms move together, by 2.59 and 1.65 Å, with its saddle at 0.31 eV; one from form B to form D, of 1.05 Å, at 0.31 eV; one from form A to form C, in which 2 atoms move together, by 1.46 and 1.29 Å, at 0.37 eV; one from form A to form A, in which 3 atoms move together, by 1.78, 1.46 and 1.46 Å, at 0.38 eV; one from form A to form A, of 2.22 Å along ⟨110⟩, at 0.38 eV. Of 33 candidate hops, 22 were followed to a saddle. As the potential relaxes them, without DFT, the hops that it followed to a saddle cross the crystal in all three directions at 0.37 eV. That figure doesn't count as a value. As the potential relaxes it, a form of the interstitial has equivalent places 0.7 Å apart, which the search counts as one. No saddle was sought for the step between them, so if the path needs that step, the barrier may be higher. Every barrier, place, length and energy here, but the perfect crystal's, comes from structures that the learned potential relaxed and DFT didn't. In the supercell the potential has 0.35 eV for the saddle that limits its own easiest path, and on the same structures, with no atom moved, a second potential, PET-OMat, has 0.36 eV.", "In hindsight, the atoms don't move in step in the hop whose moves are 1.78, 1.46 and 1.46 Å, though they're said to move together. At the top of its path, at least one of them has under a third of the fastest one's pace, for the length of its move.", "The remaining notes are on the crystal's structure and ground state.", "Another structure of this formula, one built by analogy with a form of In₃GaSb₄, in space group I-42m, lies 5 meV per atom below the crystal."]}, "run_times": {"this_calculation": ["The learned potential PET-MAD, relaxations and nudged elastic bands for an interstitial's hops (65 atoms, at least 22 paths, minima and saddles relaxed again with 257 atoms): 34 min on 16 vCPUs (Intel Xeon)."]}}